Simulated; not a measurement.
{"formula": "La2Au3Zn4Ga", "space_group": "P-4m2", "property": "Mössbauer parameters", "of": {"nucleus": "197Au"}, "method": {"name": "r²SCAN", "program": "dft", "known_error": "Those of linear gold(I) were 11 to 38% too small, and those of square-planar gold(III) up to 1.9 mm/s off, most of all where the measured one is near zero."}, "notes": ["Spin–orbit coupling is left out, which can move the gradients at and beside Au. In our tests it moved some heavy elements' by next to nothing, and Bi's in Bi₂Se₃ by over half.", "The line was fitted to shifts from −1.47 to +2.45 mm/s, so one outside that range may be further off."], "structure": {"cell": {"a": 4.339, "c": 10.861}, "sites": [["La", "2g", 0, 0.5, 0.2463], ["Au", "1a", 0, 0, 0], ["Au", "2g", 0, 0.5, 0.6348], ["Zn", "1c", 0.5, 0.5, 0.5], ["Zn", "1d", 0, 0, 0.5], ["Zn", "2g", 0, 0.5, 0.8704], ["Ga", "1b", 0.5, 0.5, 0]], "relaxed_in": "r²SCAN", "starting_structure": "a calculated one from the Alexandria database"}, "values": {"sites": {"Au1": {"isomer_shift_mm_per_s": null, "quadrupole_splitting_mm_per_s": -0.79, "Vzz_1e21_V_per_m2": -7.48, "asymmetry": 0, "Vzz_axis": "along c"}, "Au2": {"isomer_shift_mm_per_s": null, "quadrupole_splitting_mm_per_s": -0.84, "Vzz_1e21_V_per_m2": -7.73, "asymmetry": 0.39, "Vzz_axis": "along c (towards a neighbouring Zn)"}}}, "ground_state": {"method": "r²SCAN", "program": "dft", "energy_above_hull_meV_per_atom": 20, "magnetic_order": "none"}, "notes_on_the_results": {"notes": ["The parameters are for atoms at rest. Velocities are for the γ ray of 77.3 keV. The splitting has the sign of eQVzz, for the ground level's tabulated quadrupole moment Q of +547 mb (Stone, IAEA, INDC(NDS)-0833, 2021). A site's number counts its element's sites in the structure's order.", "At Au1 the isomer shift comes out as +3.82 mm/s.", "At Au2 the isomer shift comes out as +5.25 mm/s.", "By Löwdin's projections in the DFT code, Au1's d orbitals hold 9.67 electrons, and dxy + dx²−y² − (dxz + dyz)/2 − dz² is +0.01, with z along the axis of Vzz; Au2's d orbitals hold 9.69 electrons, and dxy + dx²−y² − (dxz + dyz)/2 − dz² is −0.01, with z along the axis of Vzz. These counts move charge from anions to cations, so they compare only between sites with like neighbours, and to about 0.03 electron. A positive imbalance makes Vzz more positive, but uneven p orbitals, which aren't counted, often outweigh it.", "The isomer shift is against a source in Pt, from the density at the nucleus by a straight line that is fitted to the measured shifts of 12 sites. It misses those by nearly a fifth of their range, so the shift isn't given as a value."]}, "run_times": {"this_property": ["r²SCAN single point with electric field gradients (10 atoms, 1,960 k-points): 2.9 min on 4 vCPUs (Intel Xeon).", "r²SCAN single point with electric field gradients on a coarser k-mesh as a check (10 atoms, 968 k-points): 1.8 min on 4 vCPUs (Intel Xeon).", "r²SCAN single point (10 atoms, 432 k-points): 47 s on 4 vCPUs (AMD EPYC).", "Together these used 22 vCPU-minutes."]}}